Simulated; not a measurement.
{"formula": "Sc6RhTe2", "space_group": "P-62m", "property": "electron–phonon coupling and superconductivity", "method": {"name": "An attempt at harmonic phonons and their coupling to the electrons by linear response in r²SCAN, without spin–orbit coupling", "program": "dft", "known_error": "In our tests, several metals that have been made had an imaginary phonon in PBEsol, and of the 48 that didn't, three had one in r²SCAN."}, "notes": ["The run wasn't on the structure given, but on the one to which it relaxes again in r²SCAN without moments."], "caution": "The crystal's structure or ground state is in some doubt; see the notes after the results.", "values": {"electron_phonon_coupling_lambda": null, "superconducting_temperature_K": null}, "structure": {"cell": {"a": 7.769, "c": 3.795}, "sites": [["Sc", "3f", 0.391, 0, 0], ["Sc", "3g", 0.7591, 0, 0.5], ["Rh", "1a", 0, 0, 0], ["Te", "2d", "1/3", "2/3", 0.5]], "relaxed_in": "r²SCAN", "starting_structure": "a measured one from the Crystallography Open Database"}, "measured": ["The measured superconducting critical temperature is about 2 K (quoted by Yuchi et al., arXiv:2410.16684, 2024)."], "ground_state": {"method": "r²SCAN", "program": "dft", "energy_above_hull_meV_per_atom": 0, "magnetic_order": "ferromagnetic", "kind_of_order_is_decided_in_this_method": false}, "notes_on_the_results": {"notes": ["No value is given. The ground state has moments, which a run in PBEsol didn't keep, and this calculation is of the crystal without them.", "In r²SCAN it has an imaginary harmonic phonon, of 4.3i meV at q = (0.5, 0, 0) in the reciprocal axes of the cell that is given. The crystal may distort, or be held by its atoms' own motion, or the functional may be wrong. A mode this small can also come from too few k-points. In that phonon, Rh has 58% of the atoms' mean square displacement and Sc 37%. That displacement is 100% in the plane of a and b. Of the mean square motion between Rh and its nearest neighbours (Sc), 12% is along the bonds and the rest across them. The run stops at the first phonon past about 2.5i meV, so any that it hadn't reached may be more strongly imaginary.", "The remaining notes are on the crystal's structure and ground state.", "The magnetic order is undecided, since the lowest states are too close to rank with confidence. DFT often gives a metal weak moments that the real one lacks, so this one's may not be real."]}, "run_times": {"this_property": ["r²SCAN single point, 2 runs (9 atoms): 10 s (54 k-points) and 27 s (637 k-points) on 4 vCPUs (AMD EPYC).", "r²SCAN relaxation (9 atoms, 250 k-points, 3 steps): 22 s on 4 vCPUs (AMD EPYC).", "r²SCAN DFPT electron–phonon coupling with its ground state, Boltzmann resistivity and Eliashberg equations, stopped early after an imaginary phonon (9 atoms, 324 k-points, 12-point q-mesh): 38 min on 60 vCPUs (Intel Xeon).", "Together these used 38 vCPU-hours."]}}